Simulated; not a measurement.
{"formula": "ZrPdCu2", "space_group": "Cmcm", "property": "optical response and colour of a metal", "method": {"name": "r²SCAN", "program": "dft", "known_error": "In our tests on 21 metals, its reflectance near 633 nm missed the measured one by 4 percentage points in the median, but by 19 to 28 in copper, TiN and AuAl₂, and in an earlier test by 38 in VN."}, "notes": ["The spectrum is that of independent particles, without local fields or spin–orbit coupling. The free electrons' damping isn't calculated, but taken as 0.1 eV. The transitions between bands are smeared by 0.1 eV, and their lifetimes, which would smooth peaks and dips, are left out.", "A reflectance is a flat surface's at normal incidence, and the colour is that of its mirror reflection in daylight. They and ε are means over polarisations. The film is free-standing and has that mean ε, and the sunlight is AM1.5G. The sphere is far smaller than the wavelength, and a value for a range is a mean over photon energy.", "r²SCAN puts the filled d bands of Cu too high, so any transitions from them begin too low, in a true metal by some tenths of an eV.", "The lowest plasmon is taken as the first energy at which ε₁ rises through zero with an ε₂ under 2, or under 5 if that zero is sharp. The strongest peak of energy loss can lie far higher. Over 8 eV ε₁ often grazes zero, so the plasmon can be many eV wide, and another zero could have counted. Its energy hasn't been tested against measurement."], "values": {"unscreened_plasma_energy_of_free_electrons_eV": 3.56, "least_unscreened_plasma_energy_over_polarisations_eV": 2.39, "polarisation_of_plasmon_and_onset": "along c", "lowest_plasmon_eV": 13.76, "interband_onset_eV": null, "reflectance_percent": {"450 nm": 53, "550 nm": 56, "633 nm": 54, "650 nm": 53}, "permittivity_at_633_nm": {"ε1": 8.0, "ε2": 25}, "interband_ε2": {"0.5 eV": 36, "0.75 eV": 22, "1 eV": 23, "1.25 eV": 24, "1.5 eV": 26, "2 eV": 25, "3 eV": 17, "5 eV": 10}, "colour_CIELAB": {"L*": 79, "a*": -2, "b*": 2, "C*": 3}, "sunlight_absorbed_by_an_opaque_piece_percent": 45, "daylight_through_a_10_nm_film_percent": 18, "width_of_hyperbolic_range_eV": 0.0, "absorption_of_a_small_sphere_in_water_um2_per_um3": {"400 to 700 nm": 12, "700 to 1350 nm": 4.3}, "mean_interband_ε2_from_800_to_2500_nm": 25}, "structure": {"cell": {"a": 6.124, "b": 7.242, "c": 5.326}, "sites": [["Zr", "4c", 0, 0.2064, 0.25], ["Pd", "4c", 0, 0.7883, 0.25], ["Cu", "8e", 0.3006, 0, 0]], "relaxed_in": "r²SCAN", "starting_structure": "a calculated one from the Alexandria database"}, "ground_state": {"method": "r²SCAN", "program": "dft", "energy_above_hull_meV_per_atom": 55, "magnetic_order": "none"}, "notes_on_the_results": {"notes": ["The free electrons' plasma energy is 3.56 eV (3.5 along a, 2.4 along b and 4.5 along c). The plasmon is given for light polarised along c, where the crystal conducts best. That polarisation's ε₁ first rises through zero at 0.86 eV, but with an ε₂ of 22 that is too damped to count as a plasmon. The lowest zero that is sharp, or has little loss, is the plasmon at 13.76 eV.", "For light polarised along c, the ε₂ of the transitions between bands is already over 1 at 0.3 eV, the lowest energy that is looked at, so no onset is given. A clear window, in which it stays under 1 just above the plasmon, is looked for only where the plasmon lies under 5 eV.", "At 633 nm, by axis, ε is 8.7 + 21i along a, 14 + 23i along b and 1.1 + 32i along c. Depending on the polarisation, it reflects 50% along a, 51% along b and 60% along c, a contrast of 10 points.", "The absorption of a small sphere of it in water has no strong, clear peak between 0.5 and 5 eV, but rises to 54 μm² per μm³ by 5 eV. The sphere's plasmon needs ε₁ near −3.5 and a small ε₂.", "From 1.99 eV to 3.29 eV, ε₁ is negative for one polarisation and positive for another, and that is the widest of several such stretches. But to count as hyperbolic it has to be larger in size than ε₂ in both, and no such range is 0.05 eV wide. Within that stretch it comes nearest at 2.40 eV, where ε is −0.98 + 24i along a, 12 + 23i along b and −6.2 + 19i along c."]}, "run_times": {"this_property": ["r²SCAN single point with independent-particle optics (8 atoms, 504 k-points, 252-point k-mesh for the optics, 127 bands, k·p interpolation between the k-points): 1.9 min on 4 vCPUs (Intel Xeon)."]}}